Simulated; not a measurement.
{"material": "amorphous SiO₂/largely crystalline HfO₂ with an oxide layer of 50% La and 50% Pa", "family": "dipole layers between amorphous silica and largely crystalline hafnia", "design": {"dopant": "La", "codopant": "Pa", "share": 50}, "added_cations_1e14_per_cm2": {"La": 3.63, "Pa": 3.63}, "method": "Learned potentials made this structure. NEP89 quenched the two films, and PET-MAD relaxed them, and then, with every mass set to 25 u, melted the middle of the stack at 5000 K, held it at 3200 K for 4.5 ps, cooled it to 1400 K in 9 ps and then to 100 K, and relaxed it. r²SCAN at 500 eV (PAW, Γ point, dipole correction) then relaxed it for up to 12 steps, towards 0.12 eV/Å. Atoms tagged 0 stayed where the potentials put them, and those tagged 2 moved as one body. The undoped stacks' and crystalline oxides' values were calculated beforehand in the DFT code, with the same PAW files. A threshold shift is the vacuum step of a blank, which is the same stack with a layer of HfO₂, less this stack's.", "check_against_measurements": "This method missed its check: for six elements, differences between mean shifts were 0.32 V off, where 0.25 was allowed and predicting no change gives 0.44. That supports a large change's direction, and not its size. The other quantities are unchecked. No measured shift was compared for Pa.", "limits": "There is no silicon channel, gate metal or fixed charge, and the layer was put at the interface by hand. The potentials have no explicit long-range electrostatics. PET-MAD's energies favour large dipoles more than r²SCAN's do, so it probably exaggerates differences between layers. The slab's free faces can set its gap. The melt's height is fixed by an assumed volume for each oxide, which the added thickness mostly repeats.", "note": "This is one small glass. Its step scatters from glass to glass by 0.6 to 1.2 V, depending on the layer, so only the mean of many is a prediction. A state's shares are as the DFT code divides it among the atoms, and another division would give other shares.", "zero_of_the_shifts": "The blank only adds HfO₂ to HfO₂, which should shift nothing, yet its vacuum step lies 0.26 ± 0.05 V from that of the stack with no layer, for an unknown cause. So the zero of these shifts is unsure by about that much, and those from the blank were mostly more negative than the measured ones.", "threshold_shift_of_all_cells_V": {"mean": -0.387, "standard_error": 0.07, "cells": 128, "mean_from_the_stack_with_no_layer": -0.122}, "r2SCAN": {"vacuum_step_hafnia_less_silica_eV": -1.206, "slab_gap_eV": 3.04, "highest_filled_state_shares": {"Si": 0.0, "O": 0.95, "Hf": 0.05, "Pa": 0.0, "La": 0.0}, "lowest_empty_state_shares": {"Si": 0.0, "O": 0.11, "Hf": 0.0, "Pa": 0.88, "La": 0.0}, "threshold_shift_V": -0.626, "largest_force_left_eV_per_angstrom": 0.065, "dopants": {"La": {"effective_coordination_number": 5.34, "oxygen_bond_angstrom": 2.422, "share_of_its_oxygens_on_Si": 0.53, "share_of_its_oxygens_on_Hf": 0.42}, "Pa": {"effective_coordination_number": 5.79, "oxygen_bond_angstrom": 2.208, "share_of_its_oxygens_on_Si": 0.32, "share_of_its_oxygens_on_Hf": 0.42}}, "Si_O_Si_bridges": 43, "oxygens_on_one_Si": 10, "O_O_bonds": 0}, "structure_from_the_learned_potentials": {"cell_angstrom": [10.5, 10.5, 30.0], "elements": "Si O O O O Si O Si O O O O O O O O Si O O O O Si Si O Si Si Si Si O O O O O O O O O Si O O O Si Si O O O Si O Si Si Si Si O O Si O O O O O O O Si Si O O Si Si O Si O O Hf O O O Hf O O Hf O Hf Hf Hf O O O Hf Hf Hf O O O O O O O O O O O Hf O Hf Hf O O O Hf Hf O Hf O Hf O O O O O Hf Hf O O O O O Hf O O O O Hf Hf O Hf O O O O O O O Hf Hf O Pa O La O O La O O O O O Pa O La Pa Pa O La O O O O O", "tags": "111110011001101000000000011101110111111111001001100110110110101100000001212111111121211212121212122122221121111111212222212221112212211122221222111111111111111111111111", "positions_angstrom": [[2.603, 9.672, 11.088], [5.831, 3.858, 11.563], [8.374, 0.03, 14.272], [2.369, 8.094, 10.818], [3.949, 10.387, 10.528], [8.188, 0.898, 6.995], [1.486, 5.811, 5.346], [4.27, 1.244, 14.614], [10.41, 7.284, 11.41], [5.612, 6.841, 7.342], [10.018, 4.666, 8.605], [8.054, 3.211, 10.187], [9.029, 3.796, 14.404], [2.063, 1.444, 7.966], [8.746, 1.156, 11.756], [3.98, 1.221, 6.017], [5.26, 0.381, 6.588], [0.76, 6.857, 7.661], [5.217, 0.581, 8.188], [10.128, 4.132, 6.099], [8.543, 2.496, 7.321], [6.962, 6.324, 8.141], [1.515, 7.2, 6.255], [6.756, 0.891, 6.183], [4.861, 9.972, 9.297], [1.428, 6.825, 11.171], [9.324, 2.324, 10.742], [3.792, 9.012, 13.654], [9.312, 0.175, 6.02], [4.892, 1.964, 13.279], [8.388, 7.941, 13.132], [2.762, 5.434, 14.937], [3.102, 7.544, 6.469], [10.228, 9.648, 12.606], [4.667, 10.138, 14.55], [10.38, 1.593, 13.77], [6.255, 9.438, 9.918], [10.203, 3.208, 13.433], [1.465, 10.466, 10.262], [10.283, 1.679, 9.542], [6.539, 5.378, 9.426], [5.006, 3.562, 12.939], [1.259, 4.335, 6.059], [4.125, 8.691, 8.604], [1.522, 5.76, 9.954], [7.865, 5.227, 7.275], [2.407, 1.551, 6.336], [7.808, 5.518, 11.688], [9.382, 8.401, 11.941], [0.943, 5.465, 8.482], [9.067, 4.085, 7.354], [7.731, 9.157, 9.328], [3.476, 4.082, 12.701], [0.387, 9.993, 7.885], [9.41, 0.462, 13.091], [4.749, 7.98, 12.943], [1.448, 0.438, 5.64], [5.069, 1.892, 15.873], [3.284, 6.61, 17.21], [7.754, 7.709, 8.574], [7.51, 9.808, 16.969], [8.077, 10.421, 8.34], [7.119, 4.486, 10.7], [2.32, 4.893, 13.474], [0.643, 8.482, 5.702], [5.111, 9.277, 6.263], [0.287, 9.986, 6.262], [4.492, 8.036, 7.147], [2.027, 2.975, 5.602], [0.948, 0.635, 8.886], [1.867, 4.512, 7.562], [10.104, 3.306, 11.801], [8.57, 9.806, 23.116], [7.775, 3.222, 17.126], [4.69, 9.799, 24.602], [2.638, 9.962, 17.144], [10.227, 1.031, 20.492], [10.101, 6.789, 15.104], [6.445, 1.126, 18.857], [2.418, 6.283, 19.242], [3.851, 8.28, 19.001], [5.102, 8.087, 20.552], [0.736, 1.045, 24.213], [2.433, 9.805, 19.296], [7.455, 1.057, 22.832], [8.875, 6.296, 20.904], [6.194, 6.365, 20.718], [5.987, 1.052, 24.226], [7.698, 6.349, 19.196], [3.327, 6.29, 23.122], [3.644, 9.77, 21.029], [1.881, 9.792, 24.64], [6.55, 4.615, 18.986], [4.69, 6.294, 24.603], [3.873, 4.468, 18.895], [1.882, 6.29, 24.64], [2.574, 2.736, 17.232], [7.135, 6.306, 24.654], [1.885, 2.791, 24.639], [6.408, 8.023, 18.761], [4.74, 4.55, 22.638], [0.738, 8.043, 24.217], [4.736, 1.047, 22.641], [0.737, 4.542, 24.216], [2.444, 2.764, 19.332], [0.899, 2.69, 20.738], [4.693, 2.802, 24.595], [3.638, 6.309, 20.88], [7.639, 2.824, 19.25], [10.3, 8.059, 20.473], [6.676, 7.715, 15.367], [5.088, 1.066, 20.532], [0.702, 5.706, 17.147], [10.372, 4.543, 20.558], [9.983, 1.057, 22.629], [3.665, 2.854, 20.99], [9.987, 8.051, 22.633], [4.74, 8.042, 22.644], [9.94, 9.806, 24.587], [5.986, 4.552, 24.228], [8.573, 6.306, 23.122], [2.936, 8.318, 14.877], [7.458, 8.054, 22.836], [7.136, 2.803, 24.648], [7.132, 9.804, 24.645], [8.857, 9.832, 20.936], [5.113, 4.583, 20.512], [6.206, 9.807, 20.63], [2.209, 1.042, 22.825], [9.941, 6.3, 24.595], [8.865, 2.812, 20.937], [8.571, 2.807, 23.117], [3.326, 9.793, 23.123], [8.956, 8.133, 18.968], [7.673, 9.852, 19.146], [3.674, 1.018, 19.156], [9.984, 4.554, 22.632], [2.213, 8.041, 22.832], [7.457, 4.559, 22.837], [2.209, 4.542, 22.826], [0.906, 6.357, 20.739], [9.943, 2.802, 24.589], [5.988, 8.05, 24.23], [3.325, 2.794, 23.118], [8.686, 9.015, 10.607], [1.352, 1.063, 16.499], [2.75, 9.831, 12.697], [4.166, 4.236, 16.477], [1.411, 4.525, 19.203], [10.398, 2.554, 16.494], [7.353, 1.421, 15.891], [1.298, 8.012, 18.86], [0.897, 9.814, 20.67], [1.909, 6.153, 12.556], [10.458, 9.263, 16.079], [8.938, 1.059, 18.936], [8.62, 8.404, 15.576], [1.148, 1.027, 18.776], [4.902, 8.561, 16.874], [1.506, 7.208, 16.029], [9.403, 4.574, 16.54], [5.582, 4.382, 14.224], [6.484, 6.511, 13.214], [2.68, 1.39, 14.819], [8.232, 6.215, 17.082], [6.179, 2.82, 20.735], [1.066, 3.95, 13.837], [9.144, 4.532, 18.937]]}, "structure_after_r2SCAN": {"cell_angstrom": [10.5, 10.5, 30.0], "elements": "Si O O O O Si O Si O O O O O O O O Si O O O O Si Si O Si Si Si Si O O O O O O O O O Si O O O Si Si O O O Si O Si Si Si Si O O Si O O O O O O O Si Si O O Si Si O Si O O Hf O O O Hf O O Hf O Hf Hf Hf O O O Hf Hf Hf O O O O O O O O O O O Hf O Hf Hf O O O Hf Hf O Hf O Hf O O O O O Hf Hf O O O O O Hf O O O O Hf Hf O Hf O O O O O O O Hf Hf O Pa O La O O La O O O O O Pa O La Pa Pa O La O O O O O", "tags": "111110011001101000000000011101110111111111001001100110110110101100000001212111111121211212121212122122221121111111212222212221112212211122221222111111111111111111111111", "positions_angstrom": [[2.614, 9.733, 11.062], [5.829, 3.968, 11.337], [8.731, 0.032, 14.144], [2.405, 8.174, 10.7], [3.948, 10.453, 10.496], [8.188, 0.898, 6.995], [1.486, 5.811, 5.346], [4.696, 1.382, 14.382], [10.492, 7.256, 11.244], [5.612, 6.841, 7.342], [10.018, 4.666, 8.605], [8.095, 3.215, 10.121], [9.161, 3.618, 14.251], [2.063, 1.444, 7.966], [8.91, 1.183, 11.675], [3.98, 1.221, 6.017], [5.26, 0.381, 6.588], [0.76, 6.857, 7.661], [5.217, 0.581, 8.188], [10.128, 4.132, 6.099], [8.543, 2.496, 7.321], [6.962, 6.324, 8.141], [1.515, 7.2, 6.255], [6.756, 0.891, 6.183], [4.861, 9.972, 9.297], [1.538, 6.866, 11.061], [9.395, 2.367, 10.635], [4.056, 9.141, 13.44], [9.312, 0.175, 6.02], [5.181, 2.097, 13.013], [8.634, 7.943, 13.068], [2.924, 5.544, 14.789], [3.102, 7.544, 6.469], [10.452, 9.632, 12.416], [4.996, 10.273, 14.239], [10.724, 1.604, 13.526], [6.259, 9.434, 9.913], [10.37, 3.21, 13.251], [1.454, 10.541, 10.287], [10.29, 1.71, 9.425], [6.563, 5.418, 9.412], [5.073, 3.688, 12.721], [1.259, 4.335, 6.059], [4.125, 8.691, 8.604], [1.631, 5.747, 9.904], [7.865, 5.227, 7.275], [2.407, 1.551, 6.336], [7.932, 5.495, 11.623], [9.539, 8.406, 11.808], [0.943, 5.465, 8.482], [9.067, 4.085, 7.354], [7.728, 9.159, 9.309], [3.496, 4.073, 12.583], [0.387, 9.993, 7.885], [9.696, 0.475, 12.92], [4.942, 8.2, 12.537], [1.448, 0.438, 5.64], [5.588, 1.981, 15.589], [3.757, 6.793, 16.947], [7.754, 7.709, 8.574], [7.979, 9.915, 16.688], [8.077, 10.421, 8.34], [7.198, 4.512, 10.62], [2.425, 4.995, 13.362], [0.643, 8.482, 5.702], [5.111, 9.277, 6.263], [0.287, 9.986, 6.262], [4.492, 8.036, 7.147], [2.027, 2.975, 5.602], [0.948, 0.635, 8.886], [1.867, 4.512, 7.562], [10.242, 3.353, 11.633], [9.281, 10.054, 22.798], [8.329, 3.49, 16.869], [5.4, 10.047, 24.284], [3.114, 10.178, 16.86], [10.855, 1.26, 20.175], [10.502, 6.813, 14.935], [7.066, 1.375, 18.514], [3.068, 6.515, 18.984], [4.414, 8.47, 18.735], [5.748, 8.316, 20.243], [1.446, 1.292, 23.895], [3.055, 10.035, 19.02], [8.166, 1.305, 22.515], [9.552, 6.526, 20.579], [6.859, 6.604, 20.458], [6.698, 1.3, 23.908], [8.292, 6.592, 18.916], [4.038, 6.538, 22.804], [4.315, 10.023, 20.708], [2.591, 10.04, 24.322], [7.182, 4.855, 18.726], [5.4, 6.541, 24.286], [4.495, 4.693, 18.607], [2.592, 6.537, 24.322], [3.064, 2.924, 16.969], [7.845, 6.553, 24.336], [2.595, 3.038, 24.322], [6.989, 8.228, 18.499], [5.45, 4.797, 22.32], [1.448, 8.29, 23.899], [5.446, 1.295, 22.323], [1.447, 4.79, 23.898], [3.07, 2.995, 19.063], [1.55, 2.916, 20.445], [5.403, 3.049, 24.277], [4.32, 6.54, 20.589], [8.27, 3.068, 18.959], [10.927, 8.288, 20.142], [6.936, 7.774, 15.16], [5.732, 1.306, 20.202], [1.146, 5.883, 16.964], [11.009, 4.784, 20.231], [10.693, 1.304, 22.311], [4.341, 3.084, 20.674], [10.698, 8.299, 22.315], [5.45, 8.29, 22.326], [10.65, 10.054, 24.269], [6.697, 4.8, 23.91], [9.283, 6.553, 22.804], [3.462, 8.359, 14.744], [8.168, 8.302, 22.518], [7.846, 3.051, 24.33], [7.843, 10.051, 24.327], [9.517, 10.068, 20.612], [5.766, 4.814, 20.212], [6.857, 10.053, 20.315], [2.919, 1.29, 22.507], [10.652, 6.548, 24.277], [9.542, 3.053, 20.611], [9.281, 3.054, 22.799], [4.036, 10.041, 22.805], [9.55, 8.362, 18.658], [8.281, 10.069, 18.84], [4.293, 1.24, 18.836], [10.695, 4.802, 22.314], [2.924, 8.288, 22.514], [8.168, 4.807, 22.52], [2.92, 4.789, 22.509], [1.566, 6.613, 20.436], [10.654, 3.05, 24.271], [6.699, 8.297, 23.913], [4.036, 3.042, 22.8], [8.712, 9.024, 10.573], [1.823, 1.276, 16.282], [2.803, 9.862, 12.672], [4.548, 4.49, 16.179], [2.057, 4.759, 18.932], [10.903, 2.762, 16.26], [7.878, 1.633, 15.707], [1.874, 8.229, 18.495], [1.546, 10.028, 20.376], [2.084, 6.274, 12.45], [10.898, 9.232, 15.851], [9.55, 1.268, 18.604], [8.968, 8.417, 15.356], [1.749, 1.246, 18.518], [5.364, 8.787, 16.569], [1.881, 7.479, 15.929], [9.929, 4.793, 16.234], [5.652, 4.599, 13.945], [6.587, 6.695, 12.981], [3.118, 1.618, 14.625], [8.689, 6.459, 16.784], [6.842, 3.043, 20.437], [1.109, 4.123, 13.724], [9.767, 4.755, 18.6]]}, "run_times": ["melt and quench of 2 cells with the learned potential PET-MAD, 64 runs (168 atoms): 1,933 to 6,230 s each on 4 vCPUs (AMD EPYC, Intel Xeon).", "r²SCAN relaxation, 128 runs (168 atoms): 371 to 2,107 s each on 16 vCPUs (AMD EPYC, Intel Xeon).", "HSE06 single point, 4 runs (168 atoms): 621 to 896 s each on 16 vCPUs (AMD EPYC, Intel Xeon)."]}